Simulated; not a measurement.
{"formula": "Rh7Ir4Pt", "space_group": "P-1", "property": "Mössbauer parameters", "of": {"nucleus": "193Ir"}, "method": {"name": "r²SCAN", "program": "dft", "known_error": "These runs use's own PAW data, which differ from the ground state's."}, "notes": ["Spin–orbit coupling is left out, which can move the gradients at and beside Ir and Pt. In our tests it moved some heavy elements' by next to nothing, and Bi's in Bi₂Se₃ by over half."], "caution": "Some of these results are doubtful; see the notes after them.", "values": {"sites": {"Ir1": {"isomer_shift_mm_per_s": 0.53, "quadrupole_splitting_mm_per_s": -0.23, "Vzz_1e21_V_per_m2": -1.41, "asymmetry": 0.57, "Vzz_axis": "at 19° to its shortest bond (to Rh)"}, "Ir2": {"isomer_shift_mm_per_s": 0.48, "quadrupole_splitting_mm_per_s": 0.24, "Vzz_1e21_V_per_m2": 1.58, "asymmetry": 0.11, "Vzz_axis": "at 16° to its shortest bond (to Rh)"}}, "mean_isomer_shift_mm_per_s": 0.51}, "structure": {"cell": {"a": 4.685, "b": 5.411, "c": 7.155, "alpha": 100.89, "beta": 109.13, "gamma": 90}, "sites": [["Rh", "1a", 0, 0, 0], ["Rh", "2i", 0.1682, 0.4162, 0.6631], ["Rh", "2i", 0.3342, 0.8356, 0.3365], ["Rh", "2i", 0.496, 0.2465, 0.0003], ["Ir", "2i", 0.1646, 0.9155, 0.6673], ["Ir", "2i", 0.3376, 0.3318, 0.3364], ["Pt", "1c", 0, 0.5, 0]], "relaxed_in": "r²SCAN", "starting_structure": "a calculated one from the Alexandria database"}, "ground_state": {"method": "r²SCAN", "program": "dft", "energy_above_hull_meV_per_atom": 8, "magnetic_order": "none"}, "notes_on_the_results": {"notes": ["The parameters are for atoms at rest. Velocities are for the γ ray of 73 keV. The splitting has the sign of eQVzz, for the ground level's tabulated quadrupole moment Q of +751 mb (Stone, IAEA, INDC(NDS)-0833, 2021). A site's number counts its element's sites in the structure's order.", "At Ir1, a coarser mesh of k-points changes the quadrupole splitting by 0.03 mm/s.", "At Ir2, a coarser mesh of k-points changes the quadrupole splitting by 0.03 mm/s.", "By Löwdin's projections in the DFT code, Ir1's d orbitals hold 7.82 electrons, and dxy + dx²−y² − (dxz + dyz)/2 − dz² is +0.02, with z along the axis of Vzz; Ir2's d orbitals hold 7.82 electrons, and dxy + dx²−y² − (dxz + dyz)/2 − dz² is +0.02, with z along the axis of Vzz. These counts move charge from anions to cations, so they compare only between sites with like neighbours, and to about 0.03 electron. A positive imbalance makes Vzz more positive, but uneven p orbitals, which aren't counted, often outweigh it.", "The isomer shift is against Ir metal, from the density at the nucleus by a straight line that is fitted to the measured shifts of 7 sites. So few sites make the known error itself unsure, and five of them are complex ions, which we calculated in salts of our own choice."]}, "run_times": {"this_property": ["r²SCAN single point with electric field gradients (12 atoms, 1,152 k-points): 76 s on 16 vCPUs (Intel Xeon).", "r²SCAN single point with electric field gradients on a coarser k-mesh as a check (12 atoms, 540 k-points): 27 s on 16 vCPUs (Intel Xeon).", "r²SCAN single point (12 atoms, 540 k-points): 72 s on 16 vCPUs (Intel Xeon).", "Together these used 47 vCPU-minutes."]}}